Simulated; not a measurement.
{"formula": "CH3OSCl", "space_group": "P2_1/c", "property": "Bader charges", "method": {"name": "r²SCAN+rVV10, with Bader's analysis of the density", "program": "our DFT code", "known_error": "In our tests on over 100 crystals, our DFT code's and VASP's mean charges of an element differed by 0.01 e in the median, and by about 0.3 e at most, in perchlorates, where our DFT code's match a calculation with all the electrons."}, "notes": ["A Bader charge is not an oxidation state: in a salt it's usually smaller, and in an alloy it also counts how the atoms share the space.", "Our own script averages the atoms' charges, and gives any maximum of the density on a bond between two like atoms of a non-metal or metalloid to those atoms.", "The remaining notes are on the crystal's structure and ground state.", "In a crystal of molecules, the gap in r²SCAN+rVV10 was typically 35 to 45% narrower than by G₀W₀ in our tests."], "structure": {"cell": {"a": 5.188, "b": 8.077, "c": 10.171, "beta": 121.02}, "sites": [["C", "4e", 0.1266, 0.1502, 0.4001], ["H", "4e", 0.0006, 0.7359, 0.0722], ["H", "4e", 0.1772, 0.0356, 0.4649], ["H", "4e", 0.3338, 0.2069, 0.4186], ["O", "4e", 0.1634, 0.7368, 0.8789], ["S", "4e", 0.0857, 0.6025, 0.2997], ["Cl", "4e", 0.4789, 0.5139, 0.3004]], "relaxed_in": "r²SCAN+rVV10", "starting_structure": "a calculated one from the Materials Project"}, "values": {"mean_charges_e": {"C": -0.22, "H": 0.11, "O": -1.29, "S": 1.52, "Cl": -0.34}, "mean_basin_volumes_Å3": {"C": 11.0, "H": 5.7, "O": 17.6, "S": 14.9, "Cl": 30.8}}, "ground_state": {"method": "r²SCAN+rVV10", "program": "our DFT code", "energy_above_hull_meV_per_atom": 264, "magnetic_order": "none"}, "run_times": {"this_property": ["Our DFT code, r²SCAN+rVV10 single point with Bader charges (28 atoms, 112 k-points): 19 s on 16 vCPUs (Intel Xeon)."]}}